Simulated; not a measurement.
{"formula": "Sn3Te2Se", "space_group": "P-3m1", "property": "surface energy and work function", "of": {"face": "(0 0 0 1)", "termination": "half a plane of Sn, with Te at 1.86 Å, Sn at 3.73 Å and Se at 5.35 Å beneath it as cut"}, "method": {"name": "r²SCAN+rVV10 on a slab", "program": "dft", "known_error": "In our r²SCAN tests, work functions were 0.2 eV too low on average and up to 0.7 (37 faces of 16 crystals), and five elements' mean surface energies within 21% of measurement; compounds' are untested."}, "notes": ["The surface stress is rough: in our test on one face of a metal, it went from 0.8 to 1.9 N/m with the mesh and the thickness.", "The cut leaves half of one plane on each side, and a face that ends in a whole plane can have very different values.", "The cut breaks 17.9 Sn–Te (3.15 Å) bonds per nm², for the two new faces together.", "The slab is bare and stoichiometric. A learned potential (PET-OMat) chose its cut and starting positions, from which r²SCAN+rVV10 relaxed it. A reconstruction may have been missed, and no other thickness was tried.", "The values leave out spin–orbit coupling.", "The remaining notes are on the crystal's structure and ground state.", "The ground state's two gaps alone don't show whether spin–orbit coupling has inverted the bands."], "caution": "Some of these results are doubtful; see the notes after them.", "values": {"surface_energy_J_per_m2": 0.37, "work_function_eV": null, "tensile_surface_stress_averaged_over_directions_N_per_m": 0.4, "outer_atoms_move_out_from_slab_middle_A": {"Sn": -0.32}}, "structure": {"cell": {"a": 4.398, "c": 10.709}, "sites": [["Sn", "1a", 0, 0, 0], ["Sn", "2d", "1/3", "2/3", 0.3481], ["Te", "2d", "1/3", "2/3", 0.826], ["Se", "1b", 0, 0, 0.5]], "relaxed_in": "r²SCAN+rVV10", "starting_structure": "a calculated one from the Materials Project", "slab": {"atoms": 12, "thickness_A": 10.7, "surface_cell": {"a": 4.4, "b": 7.62, "gamma": 90.0}}}, "ground_state": {"method": "r²SCAN+rVV10", "program": "dft", "energy_above_hull_meV_per_atom": 19, "magnetic_order": "none"}, "notes_on_the_results": {"notes": ["The crystal has next to no gap, but the slab has one of 0.56 eV, and its Fermi level is taken at the middle of that. So its levels are unreliable, and aren't given as values.", "The atoms of so soft a crystal can stay where the learned potential left them, with forces under the limit, so the outer atoms' moves are unsure.", "Another cut of this face gives 0.41 J/m².", "The remaining notes are on the crystal's structure and ground state.", "The ground state's bands, in r²SCAN+rVV10, touch or overlap only slightly, and that functional can close a real gap."]}, "run_times": {"this_property": ["The learned potential PET-OMat, first guess at the structure, which DFT may not use (6 atoms): 7 s on 4 vCPUs (AMD EPYC).", "The learned potential PET-OMat, screening and relaxations of candidate slabs, 3 runs (at most 128 atoms): from 32 s (1 face) to 5.0 min (14 faces) on 16 vCPUs (AMD EPYC), summing to 6.2 min.", "r²SCAN+rVV10 relaxation in a fixed cell, 5 runs (cell with vacuum): from 15 s (12 atoms, 45 k-points, 6 steps) to 99 s (48 atoms, 20 k-points, 5 steps) on 16 vCPUs (Intel Xeon), summing to 4.7 min.", "r²SCAN+rVV10 single point, 8 runs: from 25 s (12 atoms, 104 k-points, cell with vacuum) to 1.9 min (48 atoms, 42 k-points, cell with vacuum) on 16 vCPUs (Intel Xeon), summing to 8.3 min.", "r²SCAN+rVV10 single point (6 atoms, 1,365 k-points): 53 s on 4 vCPUs (Intel Xeon 6975P-C).", "r²SCAN+rVV10 single point with band energies, 5 runs (cell with vacuum): from 20 s (12 atoms, 104 k-points, bands at 26 k-points) to 3.1 min (48 atoms, 42 k-points, bands at 14 k-points) on 16 vCPUs (Intel Xeon), summing to 6.7 min.", "Together these used 7.0 vCPU-hours.", "These runs were for 5 cuts of its faces together."]}}